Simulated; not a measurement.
{"material": "K(110) on B-ended W₂B(001) (CuAl₂ structure)", "family": "metal films on borides", "design": {"metal": "K(110)", "substrate": "W2B(001):B"}, "interface": "K(110) on B-ended W₂B(001) (CuAl₂ structure)", "metal_structure": "bcc", "model": "A clean film on a clean face, at 0 K. It is strained to a common cell with at least six of its atoms to a layer, and never to a smaller one or a multiple of that, even where the two lattices match, so it usually meets the face at many different sites. The work of adhesion is the work to part them, or twice the metal's surface energy if that is less. The contact angle follows from it by the Young–Dupré equation.", "method": "r²SCAN+rVV10 with PAW at 450 eV, in the DFT code. The learned potential PET-MAD searched for the face's reconstruction and the film's placing, and DFT relaxed the lowest that it found, with the ceramic's lower half held and the film's outer layers rigid. There is no dipole correction. Each material's crystal and surface energy, and an insulator's band edges, were calculated once beforehand, and aren't among this design's timed runs.", "check_against_measurements": {"summary": "The work of adhesion was compared with published wetting, mostly read at second hand (Samsonov 1973, Passerone 2006 and 2007, and others). Nearly all is of liquid drops, whose works were divided by 0.78, the median ratio of the liquids' measured tensions to the calculated surface energies. On 18 pairs, changes were 1.21 J/m² off, against 1.36 for predicting none. All 18 were calculated to wet fully, though 13 were measured at over 90°, perhaps on oxidised faces. Each value is then twice the metal's surface energy, whatever the substrate. With one disputed pair, Cu on TiB₂, the method is no better than predicting no change. The height is unchecked. Those pairs are all on TiB₂, ZrB₂ and HfB₂, so the other borides are unchecked, as are films of Sb, Bi and compounds.", "properties": {"work of adhesion": {"bar": "missed, with an error in a change of 1.21 J/m² where at most 0.45 was allowed, and 55% of signs right where 80% were needed", "least_change_taken_as_resolved": "1.3 J/m²"}}}, "warnings": ["This face's ending names its highest atoms, or an ionic crystal's highest cation, which needn't make up its whole outer plane."], "caution": "Some of these results are doubtful; see the notes after them.", "work_of_adhesion_J_per_m2": 0.26, "work_to_part_J_per_m2": 1.15, "work_to_part_before_sides_relax_J_per_m2": 1.24, "work_to_part_by_PET_MAD_J_per_m2": 0.87, "given_back_as_sides_relax_J_per_m2": {"film": 0.06, "ceramic": 0.03}, "contact_angle_degrees": 0, "metal_surface_energy_J_per_m2": 0.13, "ceramic_surface_energy_mean_of_both_faces_J_per_m2": 3.58, "first_layer_above_highest_ceramic_atom_angstrom": 2.3, "first_layer_to_nearest_ceramic_atom": {"K–W": {"least_angstrom": 3.32, "mean_angstrom": 3.34, "film_atoms": 6, "film_atoms_near_the_least": 6, "near_means_within_angstrom": 0.35}, "K–B": {"least_angstrom": 2.98, "mean_angstrom": 3.25, "film_atoms": 6, "film_atoms_near_the_least": 4, "near_means_within_angstrom": 0.35}}, "in_the_top_angstrom_of_a_cell_of_the_bare_face": "2 B and 4 W", "area_angstrom2": 123.2, "film_principal_strains": [0.047, -0.0129], "angle_as_laid_between_film_shortest_in_plane_bond_and_face_shortest_repeat_degrees": 36.9, "k_mesh": [5, 1, 1], "crystals": ["W₂B is indexed in I4/mcm, with a = 5.551 Å, c = 4.748 Å, as DFT relaxed it. It started from the Crystallography Open Database's entry 1511333, which PET-MAD relaxed first."], "structure_relaxed_by_PET_MAD": {"cell_angstrom": [[5.551, 0.0, 0.0], [0.0, 22.203, 0.0], [0.0, 0.0, 32.629]], "elements": ["W", "W", "W", "W", "W", "W", "W", "W", "W", "W", "W", "W", "W", "W", "W", "W", "B", "B", "B", "B", "B", "B", "B", "B", "W", "W", "W", "W", "W", "W", "W", "W", "W", "W", "W", "W", "W", "W", "W", "W", "B", "B", "B", "B", "B", "B", "B", "B", "W", "W", "W", "W", "W", "W", "W", "W", "W", "W", "W", "W", "W", "W", "W", "W", "B", "B", "B", "B", "B", "B", "B", "B", "W", "W", "W", "W", "W", "W", "W", "W", "W", "W", "W", "W", "W", "W", "W", "W", "B", "B", "B", "B", "B", "B", "B", "B", "K", "K", "K", "K", "K", "K", "K", "K", "K", "K", "K", "K", "K", "K", "K", "K", "K", "K", "K", "K", "K", "K", "K", "K"], "positions_angstrom": [[4.522, 1.905, 5.502], [4.522, 7.456, 5.502], [4.522, 13.006, 5.502], [4.522, 18.557, 5.502], [1.036, 3.651, 5.5], [1.036, 9.202, 5.5], [1.036, 14.753, 5.5], [1.036, 20.304, 5.5], [1.902, 1.037, 5.5], [1.902, 6.588, 5.5], [1.902, 12.139, 5.5], [1.902, 17.69, 5.5], [3.643, 4.522, 5.502], [3.643, 10.073, 5.502], [3.643, 15.624, 5.502], [3.643, 21.175, 5.502], [2.777, 2.777, 6.728], [2.777, 8.328, 6.728], [2.777, 13.878, 6.728], [2.777, 19.429, 6.728], [0.0, 0.002, 6.361], [0.0, 5.552, 6.361], [0.0, 11.103, 6.361], [0.0, 16.654, 6.361], [1.798, 4.615, 7.799], [1.798, 10.165, 7.799], [1.798, 15.716, 7.799], [1.798, 21.267, 7.799], [3.756, 0.938, 7.797], [3.756, 6.488, 7.797], [3.756, 12.039, 7.797], [3.756, 17.59, 7.797], [4.614, 3.754, 7.798], [4.614, 9.304, 7.798], [4.614, 14.855, 7.798], [4.614, 20.406, 7.798], [0.937, 1.797, 7.798], [0.937, 7.348, 7.798], [0.937, 12.899, 7.798], [0.937, 18.45, 7.798], [0.0, 0.0, 9.002], [0.0, 5.551, 9.002], [0.0, 11.102, 9.002], [0.0, 16.652, 9.002], [2.775, 2.775, 9.002], [2.775, 8.326, 9.002], [2.775, 13.877, 9.002], [2.775, 19.428, 9.002], [4.6, 1.837, 10.213], [4.601, 7.387, 10.206], [4.599, 12.938, 10.21], [4.599, 18.49, 10.212], [0.947, 3.717, 10.212], [0.948, 9.267, 10.205], [0.945, 14.817, 10.2], [0.947, 20.369, 10.209], [1.836, 0.951, 10.212], [1.836, 6.502, 10.211], [1.835, 12.054, 10.21], [1.837, 17.604, 10.206], [3.715, 4.606, 10.211], [3.713, 10.159, 10.202], [3.716, 15.708, 10.206], [3.715, 21.258, 10.214], [2.773, 2.777, 11.395], [2.768, 8.326, 11.386], [2.779, 13.877, 11.384], [2.779, 19.426, 11.395], [-0.0, 0.001, 11.376], [0.006, 5.554, 11.377], [0.005, 11.104, 11.368], [-0.007, 16.655, 11.369], [1.817, 4.597, 12.563], [1.834, 10.157, 12.561], [1.818, 15.7, 12.53], [1.813, 21.243, 12.556], [3.732, 0.959, 12.558], [3.736, 6.512, 12.545], [3.734, 12.056, 12.568], [3.727, 17.601, 12.567], [4.59, 3.74, 12.554], [4.598, 9.281, 12.527], [4.611, 14.824, 12.558], [4.594, 20.386, 12.56], [0.957, 1.818, 12.56], [0.953, 7.379, 12.569], [0.959, 12.926, 12.569], [0.96, 18.468, 12.546], [-0.001, 0.0, 13.374], [-0.001, 5.555, 13.365], [0.005, 11.102, 13.311], [0.005, 16.648, 13.351], [2.774, 2.776, 13.376], [2.781, 8.333, 13.352], [2.779, 13.879, 13.316], [2.774, 19.425, 13.368], [5.516, 25.105, 15.701], [8.294, 22.088, 15.696], [5.286, 31.646, 15.703], [8.206, 28.207, 15.67], [5.436, 41.192, 15.668], [8.115, 37.791, 15.695], [8.26, 25.409, 19.616], [5.489, 21.883, 19.604], [8.186, 32.852, 19.644], [5.464, 29.071, 19.611], [8.239, 40.437, 19.617], [5.432, 36.67, 19.62], [5.469, 25.481, 23.381], [8.244, 21.781, 23.381], [5.469, 32.882, 23.381], [8.244, 29.182, 23.381], [5.469, 40.284, 23.381], [8.244, 36.583, 23.381], [8.244, 25.481, 27.13], [5.469, 21.781, 27.13], [8.244, 32.882, 27.13], [5.469, 29.182, 27.13], [8.244, 40.284, 27.13], [5.469, 36.583, 27.13]]}, "structure_relaxed_by_DFT": {"cell_angstrom": [[5.551, 0.0, 0.0], [0.0, 22.203, 0.0], [0.0, 0.0, 32.629]], "elements": ["W", "W", "W", "W", "W", "W", "W", "W", "W", "W", "W", "W", "W", "W", "W", "W", "B", "B", "B", "B", "B", "B", "B", "B", "W", "W", "W", "W", "W", "W", "W", "W", "W", "W", "W", "W", "W", "W", "W", "W", "B", "B", "B", "B", "B", "B", "B", "B", "W", "W", "W", "W", "W", "W", "W", "W", "W", "W", "W", "W", "W", "W", "W", "W", "B", "B", "B", "B", "B", "B", "B", "B", "W", "W", "W", "W", "W", "W", "W", "W", "W", "W", "W", "W", "W", "W", "W", "W", "B", "B", "B", "B", "B", "B", "B", "B", "K", "K", "K", "K", "K", "K", "K", "K", "K", "K", "K", "K", "K", "K", "K", "K", "K", "K", "K", "K", "K", "K", "K", "K"], "positions_angstrom": [[4.522, 1.905, 5.502], [4.522, 7.456, 5.502], [4.522, 13.006, 5.502], [4.522, 18.557, 5.502], [1.036, 3.651, 5.5], [1.036, 9.202, 5.5], [1.036, 14.753, 5.5], [1.036, 20.304, 5.5], [1.902, 1.037, 5.5], [1.902, 6.588, 5.5], [1.902, 12.139, 5.5], [1.902, 17.69, 5.5], [3.643, 4.522, 5.502], [3.643, 10.073, 5.502], [3.643, 15.624, 5.502], [3.643, 21.175, 5.502], [2.777, 2.777, 6.728], [2.777, 8.328, 6.728], [2.777, 13.878, 6.728], [2.777, 19.429, 6.728], [0.0, 0.002, 6.361], [0.0, 5.552, 6.361], [0.0, 11.103, 6.361], [0.0, 16.654, 6.361], [1.798, 4.615, 7.799], [1.798, 10.165, 7.799], [1.798, 15.716, 7.799], [1.798, 21.267, 7.799], [3.756, 0.938, 7.797], [3.756, 6.488, 7.797], [3.756, 12.039, 7.797], [3.756, 17.59, 7.797], [4.614, 3.754, 7.798], [4.614, 9.304, 7.798], [4.614, 14.855, 7.798], [4.614, 20.406, 7.798], [0.937, 1.797, 7.798], [0.937, 7.348, 7.798], [0.937, 12.899, 7.798], [0.937, 18.45, 7.798], [0.0, 0.0, 9.002], [0.0, 5.551, 9.002], [0.0, 11.102, 9.002], [0.0, 16.652, 9.002], [2.775, 2.775, 9.002], [2.775, 8.326, 9.002], [2.775, 13.877, 9.002], [2.775, 19.428, 9.002], [4.589, 1.823, 10.191], [4.589, 7.374, 10.19], [4.589, 12.926, 10.186], [4.589, 18.475, 10.193], [0.96, 3.728, 10.193], [0.959, 9.275, 10.188], [0.956, 14.827, 10.186], [0.96, 20.379, 10.191], [1.821, 0.959, 10.194], [1.82, 6.51, 10.195], [1.821, 12.061, 10.189], [1.821, 17.612, 10.194], [3.728, 4.591, 10.193], [3.723, 10.142, 10.188], [3.727, 15.694, 10.19], [3.728, 21.242, 10.194], [2.772, 2.775, 11.356], [2.764, 8.324, 11.356], [2.776, 13.875, 11.345], [2.781, 19.426, 11.36], [-0.003, -0.0, 11.34], [0.005, 5.552, 11.344], [0.001, 11.103, 11.327], [-0.01, 16.654, 11.34], [1.806, 4.577, 12.543], [1.816, 10.137, 12.539], [1.808, 15.684, 12.515], [1.801, 21.224, 12.53], [3.745, 0.976, 12.536], [3.745, 6.527, 12.527], [3.728, 12.065, 12.536], [3.737, 17.618, 12.552], [4.575, 3.749, 12.528], [4.582, 9.289, 12.511], [4.589, 14.836, 12.538], [4.579, 20.396, 12.542], [0.97, 1.803, 12.535], [0.963, 7.364, 12.55], [0.954, 12.917, 12.536], [0.971, 18.456, 12.526], [-0.002, 0.0, 13.361], [-0.002, 5.55, 13.352], [-0.004, 11.105, 13.269], [0.002, 16.648, 13.333], [2.773, 2.774, 13.368], [2.777, 8.33, 13.34], [2.772, 13.872, 13.282], [2.773, 19.428, 13.36], [5.509, 25.108, 15.605], [8.286, 22.086, 15.606], [5.391, 31.671, 15.759], [8.224, 28.223, 15.641], [5.464, 41.183, 15.636], [8.243, 37.761, 15.759], [8.248, 25.426, 19.628], [5.472, 21.86, 19.619], [8.236, 32.846, 19.615], [5.462, 29.061, 19.652], [8.234, 40.431, 19.649], [5.444, 36.662, 19.594], [5.467, 25.483, 23.398], [8.242, 21.782, 23.398], [5.467, 32.884, 23.398], [8.242, 29.183, 23.398], [5.467, 40.285, 23.398], [8.242, 36.584, 23.398], [8.242, 25.483, 27.147], [5.467, 21.782, 27.147], [8.242, 32.884, 27.147], [5.467, 29.183, 27.147], [8.242, 40.285, 27.147], [5.467, 36.584, 27.147]]}, "work_of_adhesion_is_capped": "The calculated work to part is larger than the metal's own work of cohesion, so the work of adhesion is the latter. The work to part is the interface's, and a margin of under about 0.1 J/m² doesn't settle which would break first.", "notes_on_the_results": {"warnings": ["The first layer's atoms have moved sideways against one another by 0.9 Å in rms, so that layer has turned or rearranged under the rest of the film, and the results are for that structure. In PET-MAD this placing takes 0.87 J/m² to part, against a median of 0.86 for all 16."]}, "run_times": ["search of a film's placings with PET-MAD (120 atoms): 48 s on 16 vCPUs (AMD EPYC).", "r²SCAN+rVV10 relaxation of a slab, 5 runs (24 to 120 atoms): 16 to 167 s each on 16 vCPUs (AMD EPYC, Intel Xeon)."]}